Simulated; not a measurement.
{"formula": "La4Ir2Au5", "space_group": "P2/m", "property": "optical response and colour of a metal", "method": {"name": "r²SCAN", "program": "dft", "known_error": "In our tests on 21 metals, its reflectance near 633 nm missed the measured one by 4 percentage points in the median, but by 19 to 28 in copper, TiN and AuAl₂, and in an earlier test by 38 in VN."}, "notes": ["The spectrum is that of independent particles, without local fields or spin–orbit coupling. The free electrons' damping isn't calculated, but taken as 0.1 eV. The transitions between bands are smeared by 0.1 eV, and their lifetimes, which would smooth peaks and dips, are left out.", "A reflectance is a flat surface's at normal incidence, and the colour is that of its mirror reflection in daylight. They and ε are means over polarisations. The film is free-standing and has that mean ε, and the sunlight is AM1.5G. The sphere is far smaller than the wavelength, and a value for a range is a mean over photon energy.", "r²SCAN puts the filled d bands of Au too high, so any transitions from them begin too low, in a true metal by some tenths of an eV. r²SCAN misplaces the f levels of La, so the transitions from or to them are unreliable.", "The lowest plasmon is taken as the first energy at which ε₁ rises through zero with an ε₂ under 2, or under 5 if that zero is sharp. The strongest peak of energy loss can lie far higher. Over 8 eV ε₁ often grazes zero, so the plasmon can be many eV wide, and another zero could have counted. Its energy hasn't been tested against measurement."], "values": {"unscreened_plasma_energy_of_free_electrons_eV": 2.74, "least_unscreened_plasma_energy_over_polarisations_eV": 2.08, "polarisation_of_plasmon_and_onset": "in the direction in which the crystal conducts best", "lowest_plasmon_eV": 12.26, "interband_onset_eV": null, "reflectance_percent": {"450 nm": 48, "550 nm": 48, "633 nm": 51, "650 nm": 52}, "permittivity_at_633_nm": {"ε1": -0.18, "ε2": 17}, "interband_ε2": {"0.5 eV": 63, "0.75 eV": 36, "1 eV": 30, "1.25 eV": 25, "1.5 eV": 22, "2 eV": 16, "3 eV": 14, "5 eV": 7.3}, "plasmonic_quality_−ε1/ε2_at_633_nm": 0.01, "colour_CIELAB": {"L*": 75, "a*": 3, "b*": 1, "C*": 3}, "sunlight_absorbed_by_an_opaque_piece_percent": 46, "daylight_through_a_10_nm_film_percent": 29, "width_of_hyperbolic_range_eV": 0.0, "absorption_of_a_small_sphere_in_water_um2_per_um3": {"400 to 700 nm": 16, "700 to 1350 nm": 6.2}, "mean_interband_ε2_from_800_to_2500_nm": 32}, "structure": {"cell": {"a": 7.397, "b": 4.008, "c": 9.101, "beta": 92.7}, "sites": [["La", "2m", 0.2596, 0, 0.6087], ["La", "2m", 0.2889, 0, 0.154], ["Ir", "2n", 0.4591, 0.5, 0.3583], ["Au", "1b", 0, 0.5, 0], ["Au", "2n", 0.0746, 0.5, 0.3553], ["Au", "2n", 0.343, 0.5, 0.8869]], "relaxed_in": "r²SCAN", "starting_structure": "a calculated one from the Alexandria database"}, "ground_state": {"method": "r²SCAN", "program": "dft", "energy_above_hull_meV_per_atom": 57, "magnetic_order": "none"}, "notes_on_the_results": {"notes": ["The free electrons' plasma energy is 2.74 eV (3.4 along b, 2.6 at 35° from a and 2.1 at 38° from c). The plasmon is given for light polarised in the direction in which the crystal conducts best. That polarisation's ε₁ first rises through zero at 1.32 eV, but with an ε₂ of 13 that is too damped to count as a plasmon. The lowest zero that is sharp, or has little loss, is the plasmon at 12.26 eV.", "For light polarised in the direction in which the crystal conducts best, the ε₂ of the transitions between bands is already over 1 at 0.3 eV, the lowest energy that is looked at, so no onset is given. A clear window, in which it stays under 1 just above the plasmon, is looked for only where the plasmon lies under 5 eV.", "At 633 nm, by axis, ε is −5.5 + 17i at 13° from c, −1.0 + 22i at 15° from a and 6.0 + 12i along b. Depending on the polarisation, the reflectance runs from 40 to 58%, a contrast of 18 points.", "The absorption of a small sphere of it in water has no strong, clear peak between 0.5 and 5 eV, but rises to 66 μm² per μm³ by 5 eV. The sphere's plasmon needs ε₁ near −3.5 and a small ε₂.", "From 2.77 eV to 5.26 eV, ε₁ is negative for one polarisation and positive for another, and that is the widest of several such stretches. But to count as hyperbolic it has to be larger in size than ε₂ in both, and no such range is 0.05 eV wide. Within that stretch it comes nearest at 4.17 eV, where ε is −3.3 + 11i at 14° from a and 3.1 + 10i along b."]}, "run_times": {"this_property": ["r²SCAN single point with independent-particle optics (11 atoms, 240 k-points, 120-point k-mesh for the optics, 222 bands, k·p interpolation between the k-points): 66 s on 16 vCPUs (AMD EPYC)."]}}